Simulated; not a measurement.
{"formula": "K4CoMo4O15", "space_group": "P-1", "property": "Bader charges", "method": {"name": "r²SCAN+U (U = 2.3 eV on Co and 2.7 eV on Mo), with Bader's analysis of the density", "program": "our DFT code", "known_error": "In our tests on over 100 crystals, our DFT code's and VASP's mean charges of an element differed by 0.01 e in the median, and by about 0.3 e at most, in perchlorates, where our DFT code's match a calculation with all the electrons."}, "notes": ["Sites are numbered by element in the order of the structure's list, and are given only where an element's atoms differ by 0.05 e or more.", "A Bader charge is not an oxidation state: in a salt it's usually smaller, and in an alloy it also counts how the atoms share the space.", "Our own script averages the atoms' charges, and gives any maximum of the density on a bond between two like atoms of a non-metal or metalloid to those atoms.", "The remaining notes are on the crystal's structure and ground state.", "The crystal's structure is within 0.1 Å of space group P-3.", "In our tests on oxides, the gap in r²SCAN with a U missed measured ones by 0.5 eV on average, and was about as often too wide as too narrow.", "r²SCAN+U can choose the wrong magnetic order, or give one to a crystal that really has none.", "With a U, an order of the d orbitals can distort a crystal far more than it really does."], "structure": {"cell": {"a": 8.163, "b": 10.295, "c": 10.299, "alpha": 119.96, "beta": 90.04, "gamma": 90}, "sites": [["K", "1a", 0, 0, 0], ["K", "1d", 0.5, 0, 0], ["K", "2i", 0.1381, 0.0926, 0.6973], ["K", "2i", 0.139, 0.3033, 0.3962], ["K", "2i", 0.1388, 0.6047, 0.9075], ["Co", "2i", 0.4717, 0.3316, 0.6663], ["Mo", "2i", 0.1457, 0.6665, 0.3335], ["Mo", "2i", 0.3645, 0.3411, 0.014], ["Mo", "2i", 0.3643, 0.9862, 0.3262], ["Mo", "2i", 0.3652, 0.6741, 0.6604], ["O", "2i", 0.054, 0.5197, 0.3454], ["O", "2i", 0.0539, 0.6547, 0.175], ["O", "2i", 0.0539, 0.825, 0.48], ["O", "2i", 0.2104, 0.2186, 0.0056], ["O", "2i", 0.2114, 0.7887, 0.7828], ["O", "2i", 0.2106, 0.994, 0.2114], ["O", "2i", 0.3406, 0.1476, 0.5084], ["O", "2i", 0.341, 0.3628, 0.8531], ["O", "2i", 0.342, 0.4919, 0.6391], ["O", "2i", 0.3442, 0.8146, 0.3352], ["O", "2i", 0.3448, 0.5215, 0.1857], ["O", "2i", 0.3448, 0.666, 0.48], ["O", "2i", 0.4402, 0.2606, 0.27], ["O", "2i", 0.441, 0.0096, 0.7386], ["O", "2i", 0.4413, 0.7292, 0.9909]], "relaxed_in": "r²SCAN+U (U = 2.3 eV on Co and 2.7 eV on Mo)", "starting_structure": "a measured one from the Crystallography Open Database"}, "values": {"mean_charges_e": {"K": 0.88, "Co": 1.49, "Mo": 2.76, "O": -1.07}, "charges_of_unlike_sites_e": {"Mo1": 2.8, "Mo2": 2.74, "Mo3": 2.74, "Mo4": 2.74, "O1": -1.01, "O2": -1.01, "O3": -1.02, "O4": -1.05, "O5": -1.05, "O6": -1.05, "O7": -1.12, "O8": -1.11, "O9": -1.11, "O10": -1.16, "O11": -1.16, "O12": -1.16, "O13": -1.01, "O14": -1.01, "O15": -1.01}, "mean_basin_volumes_Å3": {"K": 19.4, "Co": 9.5, "Mo": 10.3, "O": 16.4}}, "ground_state": {"method": "r²SCAN+U", "program": "our DFT code", "energy_above_hull_meV_per_atom": 0, "magnetic_order": "antiferromagnetic"}, "notes_on_the_results": {"notes": ["The remaining notes are on the crystal's structure and ground state.", "The crystal's relaxation began in space group P-3 with 48 atoms in the primitive cell, and didn't keep that symmetry."]}, "run_times": {"this_property": ["Our DFT code, r²SCAN+U single point with Bader charges (48 atoms, 64 k-points, spin-polarised): 6.1 min on 16 vCPUs (AMD EPYC)."]}}